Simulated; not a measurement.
{"series": "Permittivity and gap: rutile TiO₂ with 1 Al for Ti and 1 Ta for Ti in 8 formula units, in the lowest arrangement found, as a (hkl) film clamped to the lattice of IrO₂", "what_changes": "the film's plane", "about": "These values are gathered from the members' own records, and the series may have further members that aren't given here. A pair of members is compared in the methods that have both. The methods disagree on it if two put it in opposite orders, each by more than any stated margin, and it's otherwise too close to tell if one is within that margin. Signs are counted likewise. A percentage is null where the mean size is within the margin. Agreement between methods doesn't show that they're right.", "quantities": [{"quantity": "1000 over the static permittivity normal to the film", "methods_and_checks": ["DFT in VASP at 0 K, in small ordered cells, from structures that the learned potential PET-MAD proposed. Each functional has its own relaxations. A ferroelectric cell's permittivity is that of one frozen domain. So a dopant or strain that makes it more polar can lower it here, and yet raise it at room temperature, by bringing the Curie point nearer. No such permittivity has a check against measurements. Of the checks against measurements that bear on such cells, r²SCAN+rVV10 passed 1 and missed 4, as the members' records say. It missed the check of changes with doping and alloying. A doped cell is one arrangement in one shape of cell, either of which can decide the sign of a change. Undoped rutile TiO₂ is much too soft here. Its permittivity in r²SCAN+rVV10 is about 270 along a and 440 along c, against a measured 90 and 167 at room temperature, and 115 and 251 at 4 K (Samara and Peercy). So it probably turns polar too readily with strain or dopants. In PBEsol even the stress-free crystal distorts, by its vibration at (½, ½, ¼), which the real one doesn't."], "members": [{"note": "As the cell repeats, its added Al and Ta atoms form endless rows of sites under 4.7 Å apart. By formal charges, its ions' shifts give a polarisation in µC/cm² of 6.8 in r²SCAN+rVV10, 7.7 in PBEsol and 6.7 in the LDA. Its own record lists a doubt.", "r²SCAN+rVV10": 9.4, "PBEsol": 7.8, "LDA": 9.8}, {"note": "As the cell repeats, its added Al and Ta atoms form endless rows of sites under 4.7 Å apart. By formal charges, its ions' shifts give a polarisation in µC/cm² of 26.1 in r²SCAN+rVV10, 31.1 in PBEsol and 28.4 in the LDA. Its own record lists a doubt.", "r²SCAN+rVV10": 10.7, "PBEsol": 11.4, "LDA": 10.6}]}, {"quantity": "1000 over the mean static permittivity", "methods_and_checks": ["DFT in VASP at 0 K, in small ordered cells, from structures that the learned potential PET-MAD proposed. Each functional has its own relaxations. A ferroelectric cell's permittivity is that of one frozen domain. So a dopant or strain that makes it more polar can lower it here, and yet raise it at room temperature, by bringing the Curie point nearer. No such permittivity has a check against measurements. Of the checks against measurements that bear on such cells, r²SCAN+rVV10 passed 1 and missed 4, as the members' records say. It missed the check of changes with doping and alloying. A doped cell is one arrangement in one shape of cell, either of which can decide the sign of a change. Undoped rutile TiO₂ is much too soft here. Its permittivity in r²SCAN+rVV10 is about 270 along a and 440 along c, against a measured 90 and 167 at room temperature, and 115 and 251 at 4 K (Samara and Peercy). So it probably turns polar too readily with strain or dopants. In PBEsol even the stress-free crystal distorts, by its vibration at (½, ½, ¼), which the real one doesn't."], "members": [{"note": "As the cell repeats, its added Al and Ta atoms form endless rows of sites under 4.7 Å apart. By formal charges, its ions' shifts give a polarisation in µC/cm² of 6.8 in r²SCAN+rVV10, 7.7 in PBEsol and 6.7 in the LDA. Its own record lists a doubt.", "r²SCAN+rVV10": 9.6, "PBEsol": 8.7, "LDA": 9.7}, {"note": "As the cell repeats, its added Al and Ta atoms form endless rows of sites under 4.7 Å apart. By formal charges, its ions' shifts give a polarisation in µC/cm² of 26.1 in r²SCAN+rVV10, 31.1 in PBEsol and 28.4 in the LDA. Its own record lists a doubt.", "r²SCAN+rVV10": 5.5, "PBEsol": 5.3, "LDA": 6.2}]}, {"quantity": "the permittivity between fields of ±1 MV/cm normal to the film", "methods_and_checks": ["DFT in VASP at 0 K, in small ordered cells, from structures that the learned potential PET-MAD proposed. Each functional has its own relaxations. Of the checks against measurements that bear on such cells, r²SCAN+rVV10 passed none and missed 1, as the members' records say. A doped cell is one arrangement in one shape of cell, either of which can decide the sign of a change."], "members": [{"note": "As the cell repeats, its added Al and Ta atoms form endless rows of sites under 4.7 Å apart. Its own record lists a doubt.", "r²SCAN+rVV10": 104.0, "PBEsol": 125.0, "LDA": 102.0}, {"note": "As the cell repeats, its added Al and Ta atoms form endless rows of sites under 4.7 Å apart. The field switches it in r²SCAN+rVV10 and the LDA. Its own record lists a doubt.", "r²SCAN+rVV10": 187.0, "PBEsol": 94.3, "LDA": 183.0}]}, {"quantity": "the gap, in eV", "methods_and_checks": ["DFT in VASP at 0 K, in small ordered cells, from structures that the learned potential PET-MAD proposed. Each functional has its own relaxations, but for the hybrids and any G₀W₀, which are on the r²SCAN+rVV10 structures. Of the checks against measurements that bear on such cells, HSE06 passed 1 and missed none, as the members' records say. A doped cell is one arrangement in one shape of cell, either of which can decide the sign of a change."], "members": [{"note": "As the cell repeats, its added Al and Ta atoms form endless rows of sites under 4.7 Å apart. Its own record lists a doubt.", "r²SCAN+rVV10": 2.4, "PBEsol": 2.03, "LDA": 2.0, "HSE06": 3.61, "dielectric-dependent hybrid": 3.37}, {"note": "As the cell repeats, its added Al and Ta atoms form endless rows of sites under 4.7 Å apart. Its own record lists a doubt.", "r²SCAN+rVV10": 2.45, "PBEsol": 2.11, "LDA": 2.08, "HSE06": 3.63, "dielectric-dependent hybrid": 3.4}]}]}